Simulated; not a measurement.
{"formula": "MoOI2", "space_group": "C2/m", "property": "orbital make-up of the electronic states", "method": {"name": "r²SCAN+U+rVV10 (U = 2.7 eV on Mo), with Löwdin's projections of the states", "program": "our DFT code", "known_error": "In our tests on eleven compounds of Cr to Ni, VASP's U, which acts on other orbitals than our DFT code's, gave the d states 1 to 9 points more of the valence edge, in one made the lowest empty state another band's, and moved the d states' centre up by up to 0.4 eV and the anion's p down by up to 0.6 in the five where those were compared, while another choice of orbitals often changes a share by 10 to 60% of itself."}, "notes": ["Our DFT code projects the states on free atoms' orbitals, made orthogonal by Löwdin's method, and our own script averages over energy, so counts and shares are approximate.", "A shell's centre is the mean energy of the middle 80% of its filled states, over all its element's atoms, and its marks are the means around their 10% and 90% points. Its count includes its share of the bonds, so a formally empty shell has one too.", "What a shell has below the lowest energy that is counted, as in the 2s bands of N, O and F, is left out, so its count can be short.", "Energies are from the Fermi level, and states are counted down to −12 eV. A shell may have gaps between its marks, so its centre is a mean and needn't be a level. Weight in a distant band can pull a mark far out, and the centre too.", "The U lowers the filled states of the shell that it acts on and raises the empty ones, so these figures depend on its size.", "Densities of states are of both spins, and are converged to about 5%, except beside narrow peaks and in dips. Those at the Fermi level are averaged over about 0.1 eV, so beside a steep edge they take in its tail.", "The rest of the states lies in shells that aren't named, such as most elements' outer s, or in no orbital, as between the atoms. Most metals' empty p shells aren't projected on, so their neighbours' counts and shares take in part of that weight.", "These states are calculated without spin–orbit coupling, which would split I 5p.", "The remaining notes are on the crystal's structure and ground state.", "r²SCAN+U+rVV10 can choose the wrong magnetic order, or give one to a crystal that really has none."], "caution": "The crystal's structure or ground state is in some doubt; see the notes after the results.", "structure": {"cell": {"a": 14.573, "b": 3.841, "c": 8.025, "beta": 106}, "sites": [["Mo", "4i", 0.0003, 0, 0.2538], ["O", "4i", 0.4996, 0, 0.7459], ["I", "4i", 0.1405, 0, 0.0696], ["I", "4i", 0.1443, 0, 0.5729]], "relaxed_in": "r²SCAN+U+rVV10 (U = 2.7 eV on Mo)", "starting_structure": "a calculated one from the Open Quantum Materials Database"}, "values": {"filled_shells": {"Mo 4d": {"electrons_per_atom": 4.2, "centre_eV": -4.04, "lower_mark_eV": -6.1, "upper_mark_eV": -1.4}, "O 2p": {"electrons_per_atom": 4.8, "centre_eV": -4.67, "lower_mark_eV": -6.8, "upper_mark_eV": -2.1}, "I 5p": {"electrons_per_atom": 5.2, "centre_eV": -2.89, "lower_mark_eV": -4.8, "upper_mark_eV": -1.2}}, "states_at_the_fermi_level_per_eV_per_atom": 0.12, "mean_states_per_eV_per_atom_in_ranges_from_the_fermi_level": {"−1.5 to 0 eV": 0.34, "−0.3 to 0 eV": 0.21, "0 to 0.3 eV": 0.12, "0 to 1.5 eV": 0.29}, "shares_at_the_fermi_level_percent": {"Mo 4d": 47, "O 2p": 38, "I 5p": 12, "the rest": 3}, "states_at_the_fermi_level_per_eV_per_atom_of_its_element": {"Mo 4d": 0.23, "O 2p": 0.19, "I 5p": 0.029}}, "ground_state": {"method": "r²SCAN+U+rVV10", "program": "our DFT code", "energy_above_hull_meV_per_atom": 163, "magnetic_order": "antiferromagnetic"}, "notes_on_the_results": {"notes": ["Within 1.5 eV of the Fermi level the density of states, per eV and atom and averaged over about 0.1 eV, is highest (0.84) at +1.35 eV. Within 1.5 eV of the Fermi level it is lowest (0.12) at +0.10 eV.", "The remaining notes are on the crystal's structure and ground state.", "The electrons with a U may settle in several states, and this is the lowest that a search found in this cell.", "A U works against bonds between atoms of Mo or W, and favours moments in their place. In this crystal, atoms of Mo or W have moments, and their polyhedra share edges or faces. Not all such neighbours really bond. But if these do, their moments, their couplings and the gap may be false, and a form with shorter bonds may be more stable. An oxide may also seem much more stable than it is: of 36 with such moments, the U lowered the energy above the hull in 28, and by over 100 meV per atom in 11.", "The crystal comes out as a metal with its U, which suits insulators: a U favours moments, and an order of charges or orbitals that would open a gap can be missed."]}, "run_times": {"this_property": ["Our DFT code, r²SCAN+U+rVV10 single point with density of states (16 atoms, 10×10×10 k-mesh, 18×18×18 k-mesh for the density of states, spin-polarised): 19 min on 32 vCPUs (Intel Xeon)."]}}